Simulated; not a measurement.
{"formula": "Bi2CuPtO6", "space_group": "P2_1/c", "property": "effective masses", "method": {"name": "r²SCAN without spin–orbit coupling or phonons, as the bare bands' conductivity masses, averaged over each edge's carriers at 300 K", "program": "The DFT code and BoltzTraP2 26.3.1"}, "notes": ["A carrier's mass is the harmonic mean over directions.", "The distance to the next band is the least at one k-point, among the states within 0.1 eV of the edge.", "The masses are averaged over magnetic domains.", "Spin–orbit coupling on its heavy atoms can change the masses markedly.", "The moments are held in their order, which a real crystal may have lost at 300 K. Another order, even of nearly the same energy, can halve or double a heavy mass.", "Values are capped at 50 mₑ. A heavier mass is only rough, and the interpolation's noise can make it far too light.", "The remaining notes are on the crystal's structure and ground state.", "r²SCAN binds monovalent Cu in oxides too weakly against divalent Cu and the metal, by about 0.1 eV for each Cu atom in our test against measurement. So it makes Cu₂O unstable against CuO and Cu, though the real one is stable.", "r²SCAN can choose the wrong magnetic order, or give one to a crystal that really has none."], "caution": "Some of these results are doubtful; see the notes after them.", "structure": {"cell": {"a": 5.441, "b": 5.394, "c": 10.367, "beta": 120.7}, "sites": [["Bi", "4e", 0.2164, 0.0525, 0.7127], ["Cu", "2a", 0, 0, 0], ["Pt", "2d", 0.5, 0, 0.5], ["O", "4e", 0.1812, 0.6901, 0.0011], ["O", "4e", 0.1975, 0.0589, 0.2837], ["O", "4e", 0.347, 0.2175, 0.071]], "relaxed_in": "r²SCAN", "starting_structure": "a calculated one from the Alexandria database"}, "values": {"electron_mass_mₑ": 3.0, "electron_masses_by_direction_mₑ": {"along b": 2.0, "along a": 2.0, "normal to the ab plane": "over 50"}, "electron_density_of_states_mass_mₑ": 7.6, "effective_density_of_conduction_states_at_300_K_per_cm3": 5.3e+20, "distance_to_the_next_conduction_band_of_its_spin_eV": 0.0, "hole_mass_mₑ": 2.9, "hole_masses_by_direction_mₑ": {"at 15° from c": 2.4, "at 15° from the normal to the bc plane": 3.0, "along b": 3.5}, "hole_density_of_states_mass_mₑ": 3.6, "effective_density_of_valence_states_at_300_K_per_cm3": 1.7e+20, "distance_to_the_next_valence_band_of_its_spin_eV": 0.01}, "ground_state": {"method": "r²SCAN", "program": "dft", "energy_above_hull_meV_per_atom": 72, "magnetic_order": "antiferromagnetic"}, "notes_on_the_results": {"notes": ["Electrons: 2.01 mₑ along b, 2.05 along a and 78 normal to the ab plane, with a harmonic mean of 3.00. Their density-of-states mass, with all bands and valleys, is 7.63 mₑ. Two bands of one spin meet at the edge, to within 5 meV.", "The gap of these bands, 0.60 eV, is well under HSE06's, 2.01, but HSE06 can overstate the gaps of such compounds, so either may be the nearer.", "The magnetic cell is twice as large as the crystal's primitive cell. That folds the bands, so the next band can be the same one, brought from another wavevector.", "The remaining notes are on the crystal's structure and ground state.", "The ground state's band edges weren't searched for again with spin–orbit coupling, so its gap with that may be too wide.", "Without a U, the gap in r²SCAN of a compound with moments on an open d shell can be several times too narrow."], "on_the_method": {"known_error": "We have no test on magnets or on bands as narrow as its electrons', whose masses depend strongly on the functional, and whose real carriers often hop as small polarons."}}, "run_times": {"this_property": ["r²SCAN single point with band energies, 9 runs (40 atoms, 80 k-points, spin-polarised): from 60 s (bands at 1 k-point) to 4.0 min (bands at 266 k-points) on 16 vCPUs (AMD EPYC), summing to 24 min.", "BoltzTraP2, band interpolation and Boltzmann transport (40 atoms, 16 bands, 573 irreducible k-points): 5 s on 4 vCPUs (AMD EPYC).", "Together these used 6.5 vCPU-hours."]}}